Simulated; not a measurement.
{"conductor": "TaN (WC type)", "space_group": "P-6m2 (187)", "shape": "a free-standing wire along [2-1-10]", "atoms_in_the_bare_cut's_repeat": "Ta26N26", "nominal_diameter_nm_at_r²SCAN's_lattice": 1.56, "series": ["The wires of TaN (WC type) along [2-1-10]"], "about": "The ballistic conductance counts the channels that are open along the current, with the atoms at rest. It's the most that this perfect periodic structure could pass, with ideal contacts, and isn't a resistivity: a real line conducts far less once it's longer than a mean free path, and roughness can scatter its surface's states most.", "method": "Plane-wave PAW DFT in VASP, in r²SCAN, PBEsol and RPBE, at 450 eV, with the datasets N and Ta_pv, about 11 Å of vacuum and no dipole correction. The structure is r²SCAN's, and in PBEsol and RPBE it's scaled evenly to that method's own bulk volume, without being relaxed again. The self-consistent run, which gives the work function, has a Gaussian smearing of 0.06 eV, and k-points that span 60 Å or more. In its fixed potential we took the bands and their slopes at 81 k-points in r²SCAN, on a mesh that is 3 times as fine near the Fermi level. Our own script then continued each level linearly across its cell of that mesh, found the chemical potential at 300 K, and averaged the number of open channels over the electrons' energies. The bulk's values are calculated likewise, along the same direction. The nominal diameter and cross-section are those of a cylinder that holds the conductor's atoms at the bulk's mean volume for an atom. The excess energy is at 0 K, over as much of the bulk crystal as its atoms make. 1 fΩ m² is 10⁻¹⁵ Ω m², and one quantum is 77.5 µS.", "structure_found_by": "Of the round cuts of about this diameter through the crystal, we took the one that breaks the fewest bonds for its girth and keeps near the formula, by a count of bonds and not by DFT. It keeps r²SCAN's bulk lattice along its axis, in the shortest repeat. PBEsol relaxed all its atoms, both as cut and from a shaken start with no symmetry. The shaken one ended no lower, to within 13 meV, so r²SCAN then relaxed the other. Longer repeats and other packings weren't searched, so it needn't be the lowest form, and a real wire might reconstruct or break up. r²SCAN's relaxation has 0.1 eV of smearing, and k-points that span 40 Å or more. With those it also tried a start with parallel moments and one with mixed signs. The cell is 0.467 eV lower with moments, so it was relaxed again with them, and the other methods start from those. Each method's final run also started from larger moments, whose state is taken, with no further relaxation, if it's over 3 meV lower. Another magnetic order may be lower still.", "tests": "Our sums gave free electrons' exact conductance within 1% in one, two and three dimensions, but they can miscount at a node or a small gap, usually upwards, unless the mesh there is very fine. Several metals' bulk conductances are within about 1% of those that a second code, our DFT code, gave by another method, and CoSi's and CuAl2's within 3%. A finer mesh moved most tested bulks' by at most about 1%. In six wires, of Cu, Ru, Mo, NiAl, CoSi and NbAs, a cutoff of 600 eV, 5 Å more vacuum or denser k-points in the self-consistent run moved r²SCAN's conductance by at most 1.3%, its excess energy by 0.2% and its work function by 0.09 eV (2%). Two other settings matter more. ", "lab_check": "The conductance hasn't been checked against measurements. The work functions missed our check, on 24 clean faces of ten elements, in films of 1.5 nm or more, against Derry, Kern and Worth's recommended values (as arXiv:1902.07811 quotes them). On average r²SCAN's were 0.28 eV (5.9%) off, PBEsol's 0.20 eV (4.2%) and RPBE's 0.41 eV (8.7%), mostly too low, where our mark was 5%. Their changes between faces were 38 to 43% off, against a mark of 35%, though about 89% had the right sign.", "doubts": ["Some of these results are doubtful; see the notes after them."], "results": {"r²SCAN": {"ballistic_conductance_along": {"[2-1-10]": {"in_quanta_of_2e2_over_h": 9.76, "per_area_of_the_cross_section_per_fOhm_m2": 0.396, "the_bulk's_per_fOhm_m2": 0.0358, "over_the_bulk's": 11.1, "quanta_with_the_chemical_potential_shifted_by_eV": {"-0.2": 10.5, "-0.1": 9.56, "+0.1": 9.32, "+0.2": 9.76}, "percent_in_the_up_spin": 51, "conductivity_over_the_bulk's_if_all_states_had_one_lifetime": 11.2}}, "density_of_states_at_the_chemical_potential_per_eV_and_atom_of_the_conductor": 0.223, "the_bulk's_density_of_states": 0.0277, "work_function_eV": 4.53, "excess_energy_eV_per_atom": 0.586, "excess_energy_per_nominal_surface_J_m2": 3.39, "moments_in_the_atoms'_spheres_muB": {"least": -0.03, "most": 0.49, "sum": 2.48}, "another_state_of_the_spins": {"from": "larger starting moments", "the_cell's_energy_over_the_state_above_eV": -0.003, "moments_muB": {"least": -0.02, "most": 0.52, "sum": 2.76}}}, "PBEsol": {"lengths_scaled_by": 0.9952, "ballistic_conductance_along": {"[2-1-10]": {"in_quanta_of_2e2_over_h": 12.1, "per_area_of_the_cross_section_per_fOhm_m2": 0.498, "the_bulk's_per_fOhm_m2": 0.0464, "over_the_bulk's": 10.7, "quanta_with_the_chemical_potential_shifted_by_eV": {"-0.2": 10.5, "-0.1": 11.8, "+0.1": 11.4, "+0.2": 11.2}, "percent_in_the_up_spin": 57, "conductivity_over_the_bulk's_if_all_states_had_one_lifetime": 9.79}}, "density_of_states_at_the_chemical_potential_per_eV_and_atom_of_the_conductor": 0.314, "the_bulk's_density_of_states": 0.0345, "work_function_eV": 4.54, "excess_energy_eV_per_atom": 0.601, "excess_energy_per_nominal_surface_J_m2": 3.52, "moments_in_the_atoms'_spheres_muB": {"least": -0.02, "most": 0.3, "sum": 0.99}}, "RPBE": {"lengths_scaled_by": 1.0087, "ballistic_conductance_along": {"[2-1-10]": {"in_quanta_of_2e2_over_h": 11.8, "per_area_of_the_cross_section_per_fOhm_m2": 0.47, "the_bulk's_per_fOhm_m2": 0.0413, "over_the_bulk's": 11.4, "quanta_with_the_chemical_potential_shifted_by_eV": {"-0.2": 11.2, "-0.1": 11.7, "+0.1": 10.3, "+0.2": 9.65}, "percent_in_the_up_spin": 55, "conductivity_over_the_bulk's_if_all_states_had_one_lifetime": 10.5}}, "density_of_states_at_the_chemical_potential_per_eV_and_atom_of_the_conductor": 0.319, "the_bulk's_density_of_states": 0.034, "work_function_eV": 4.37, "excess_energy_eV_per_atom": 0.497, "excess_energy_per_nominal_surface_J_m2": 2.83, "moments_in_the_atoms'_spheres_muB": {"least": -0.01, "most": 0.34, "sum": 1.57}}, "PBEsol+SOC": {"no_result": "It's magnetic in PBEsol, and we added spin–orbit coupling only where there are no moments."}}, "agreement_on_the_conductance_per_area": {"[2-1-10]": {"range_across_methods_as_percent_of_their_mean": 22, "it_is": "above the bulk's in every method"}}, "inside_the_wire": {"about": "In r²SCAN. The shares of the conductance along [2-1-10] weigh each state by its projections on the atoms' spheres, which favour d orbitals.", "a_bond_joins_atoms_of_the_ideal_cut_within_A": 2.67, "percent_of_the_bulk's_bonds_lost": 14, "mean_change_in_a_bond's_length_percent": -1.5, "widest_distance_across_between_nuclei_A": 14.1, "percent_of_atoms_that_lost_a_bond": 40, "percent_of_the_conductance_on_those": 70}, "structure_in_r²SCAN": {"repeat_A": [[2.9372, 0.0, 0.0]], "currents'_directions": {"[2-1-10]": [1.0, 0.0, 0.0]}, "atoms_A": [["Ta", 0.0, 6.475, 10.121], ["N", 0.0, 7.911, 11.81], ["N", 0.0, 5.038, 11.81], ["Ta", 1.469, 6.475, 12.646], ["N", 1.469, 7.906, 9.291], ["N", 1.469, 5.044, 9.292], ["Ta", 0.0, 9.377, 10.132], ["Ta", 0.0, 3.573, 10.132], ["Ta", 1.469, 6.475, 7.587], ["Ta", 1.469, 9.363, 12.648], ["Ta", 1.469, 3.586, 12.648], ["N", 1.469, 7.889, 14.333], ["N", 1.469, 5.061, 14.334], ["N", 0.0, 7.899, 6.744], ["N", 0.0, 5.051, 6.745], ["Ta", 1.469, 9.337, 7.61], ["Ta", 1.469, 3.613, 7.61], ["Ta", 0.0, 6.475, 15.193], ["N", 0.0, 10.771, 11.838], ["N", 0.0, 2.179, 11.838], ["N", 1.468, 10.79, 9.287], ["N", 1.469, 2.16, 9.287], ["Ta", 0.0, 9.314, 15.169], ["Ta", 0.0, 3.636, 15.169], ["N", 1.469, 10.761, 14.368], ["N", 1.469, 2.186, 14.368], ["Ta", 0.0, 6.475, 4.987], ["Ta", 0.0, 12.361, 10.112], ["Ta", 0.0, 0.589, 10.113], ["N", 0.0, 10.679, 6.75], ["N", 0.0, 2.271, 6.75], ["Ta", 1.468, 12.304, 12.741], ["Ta", 1.469, 0.646, 12.74], ["N", 0.0, 7.903, 16.896], ["N", 0.0, 5.048, 16.898], ["Ta", 0.0, 9.301, 5.116], ["Ta", 0.0, 3.649, 5.116], ["Ta", 1.468, 12.187, 7.504], ["Ta", 1.469, 0.763, 7.504], ["N", 1.469, 7.938, 4.411], ["N", 1.469, 5.014, 4.411], ["Ta", 1.469, 6.476, 17.725], ["Ta", 0.0, 12.119, 15.391], ["Ta", 0.0, 0.833, 15.391], ["N", 0.0, 13.363, 11.829], ["N", 0.0, -0.414, 11.831], ["N", 1.468, 13.357, 9.004], ["N", 1.469, -0.407, 9.004], ["N", 0.0, 10.642, 16.855], ["N", 0.0, 2.306, 16.858], ["Ta", 1.469, 9.401, 17.62], ["Ta", 1.469, 3.548, 17.614]], "their_moments_muB": [0.0, 0.0, 0.0, 0.02, 0.0, 0.0, 0.0, 0.0, 0.0, 0.01, 0.0, 0.0, 0.0, 0.0, 0.0, 0.03, 0.03, 0.01, 0.0, 0.0, 0.01, 0.01, -0.01, -0.01, 0.01, 0.01, 0.02, 0.0, -0.01, 0.01, 0.01, -0.01, -0.01, 0.01, 0.0, 0.35, 0.35, 0.16, 0.17, 0.01, 0.01, 0.43, 0.32, 0.31, 0.0, 0.0, -0.02, -0.03, -0.01, -0.01, 0.25, 0.12]}, "notes_on_the_results": {"doubts": ["It has moments in r²SCAN, unlike the bulk in these runs. r²SCAN tends to overestimate a metal's moments, so they may be too large or spurious.", "In r²SCAN two starts ended in different states of the spins. "]}, "run_times": ["r²SCAN relaxation of a bulk crystal, in VASP, 2 runs (2 atoms): 12 to 44 s each on 16 vCPUs (AMD EPYC, Intel Xeon).", "r²SCAN bands of a bulk crystal, in VASP (2 atoms): 494 s on 16 vCPUs (AMD EPYC).", "PBEsol relaxation of a bulk crystal, in VASP, 2 runs (2 atoms): 13 to 15 s each on 16 vCPUs (Intel Xeon).", "PBEsol bands of a bulk crystal, in VASP (2 atoms): 133 s on 16 vCPUs (Intel Xeon).", "RPBE relaxation of a bulk crystal, in VASP, 2 runs (2 atoms): 20 to 30 s each on 16 vCPUs (AMD EPYC).", "RPBE bands of a bulk crystal, in VASP (2 atoms): 160 s on 16 vCPUs (AMD EPYC).", "PBEsol bands with spin–orbit coupling of a bulk crystal, in VASP (2 atoms): 772 s on 16 vCPUs (AMD EPYC).", "PBEsol relaxation of a wire, in VASP, 2 runs (52 atoms): 2,641 to 3,623 s each on 32 vCPUs (AMD EPYC, Intel Xeon).", "r²SCAN relaxation of a wire, in VASP, 2 runs (52 atoms): 3,696 to 5,819 s each on 32 vCPUs (AMD EPYC).", "r²SCAN single point of a wire, in VASP, 3 runs (52 atoms): 2,083 to 5,136 s each on 32 vCPUs (AMD EPYC, Intel Xeon).", "r²SCAN relaxation of a wire, in VASP, which ended unfinished (52 atoms): 15,981 s on 32 vCPUs (AMD EPYC).", "r²SCAN bands of a wire, in VASP (52 atoms): 23,020 s on 32 vCPUs (AMD EPYC).", "r²SCAN single point of a bulk crystal, in VASP (2 atoms): 99 s on 16 vCPUs (AMD EPYC).", "PBEsol bands of a wire, in VASP (52 atoms): 10,000 s on 32 vCPUs (AMD EPYC).", "PBEsol single point of a wire, in VASP (52 atoms): 2,103 s on 32 vCPUs (AMD EPYC).", "PBEsol single point of a bulk crystal, in VASP (2 atoms): 27 s on 16 vCPUs (AMD EPYC).", "RPBE bands of a wire, in VASP (52 atoms): 10,122 s on 32 vCPUs (AMD EPYC).", "RPBE single point of a wire, in VASP (52 atoms): 2,999 s on 32 vCPUs (AMD EPYC).", "RPBE single point of a bulk crystal, in VASP (2 atoms): 30 s on 16 vCPUs (Intel Xeon)."]}